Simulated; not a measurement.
{"material": "amorphous Al₀.₇Zr₀.₃O₁.₆₅ on 4H-SiC", "family": "amorphous insulators on GaN and silicon carbide", "design": {"channel": "4H-SiC", "host": "Al", "guest": "Zr", "share": 0.3, "nitrogen": 0}, "what": "one periodic stack of amorphous Al₀.₇Zr₀.₃O₁.₆₅ and 4H-SiC(0001), with two interfaces", "formula": "Al28Zr12C120H24O78Si120", "method": "Quenched from the melt with the learned potential PET-MAD, and partly relaxed in r²SCAN with the channel's inner planes held. The barriers use this stack's line-up, HSE06 edges for the channel, and dielectric-dependent PBE0 edges for the vibrating glass. The channel is two mirrored halves, whose backs are capped with hydrogen and face each other across a gap.", "check_against_measurements": {"summary": "Barriers for holes were compared with 18 photoemission values from three groups, mostly of simple oxides on GaN. A change of insulator within one group's values was 0.63 eV off, against 1.03 eV for predicting no change, but among the metal oxides alone it was hardly better than predicting no change. Barriers for electrons failed the same check (1.6 eV off, no better than no change), and oxynitrides, the interface's own dipole and the other properties are unchecked.", "properties": {"barrier for holes": {"bar": "missed, with an error in a change of 0.63 eV, where 0.5 was allowed and predicting no change gives 1.03", "least_change_taken_as_resolved": "0.65 eV"}}, "failed": {"barrier for electrons": "an error in a change of 1.63 eV, against a bar of 0.50 and 1.60 for predicting no change"}}, "known_limit": "Against 12 measured cases on GaN and SiC, ten of this method's conduction edges were within about 0.8 eV, as often high as low. MgO's was about 3 eV too low, and that of an oxide of Al and Ti 1.5 eV too high. So a change in the barrier for electrons between insulators was no better than predicting none.", "caveats": ["By our own rule, a cell is partly crystallised if its cations' strongest Bragg peak is over half a perfect crystal's. Glassy ones have 0.15 to 0.4 of it, and some lie between.", "The hybrid's gaps of these glasses can miss those of real films by about 2 eV either way. Silica's is 9.9 eV against a measured 8.9 (Afanas'ev and Stesmans, 2000), and MgO's barriers on GaN are 2.3 eV for holes and 0.1 for electrons, against a measured 1.2 and 2.8 (Supardan and colleagues, 2019)."], "against_photoemission": "This very pair wasn't compared. In the check's Al₂O₃ on 4H-SiC, the insulator's conduction edge over the channel's valence edge is 0.82 eV below one group's measured value, and the barrier for holes is 0.71 eV above one group's measured value. This design may miss by another amount.", "quench_ps": 14.1, "partly_crystallised": false, "strongest_bragg_peak_of_the_cations": 0.252, "barriers_ev": {"electrons": 1.798, "holes": 1.938}, "r2scan_gap_at_one_k_point_ev": 2.484, "largest_force_left_ev_angstrom": 0.1, "structure_from_learned_potential": {"lattice_angstrom": [[9.228, 5.328, 0.0], [-9.228, 5.328, 0.0], [0.0, 0.0, 44.795]], "sites_fractional": [["Si", 0.9969, 0.5061, 0.6111], ["Si", 0.1598, 0.8357, 0.6104], ["Si", 0.9948, 0.9974, 0.6141], ["Si", 0.1618, 0.335, 0.6103], ["Si", 0.3281, 0.6662, 0.6105], ["Si", 0.329, 0.1693, 0.6126], ["Si", 0.495, 0.4998, 0.6122], ["Si", 0.6601, 0.8338, 0.6132], ["Si", 0.4936, 0.0009, 0.6112], ["Si", 0.6678, 0.3379, 0.6129], ["Si", 0.828, 0.6684, 0.6122], ["Si", 0.828, 0.1659, 0.6137], ["C", 0.164, 0.6701, 0.5968], ["C", 0.3282, 0.0024, 0.5979], ["C", 0.1612, 0.1655, 0.5985], ["C", 0.3308, 0.5007, 0.5971], ["C", 0.4965, 0.8345, 0.5979], ["C", 0.4976, 0.3341, 0.5988], ["C", 0.6617, 0.6679, 0.5988], ["C", 0.8292, 0.9996, 0.5995], ["C", 0.6635, 0.1677, 0.5986], ["C", 0.8304, 0.5041, 0.5973], ["C", 0.9937, 0.8334, 0.5976], ["C", 0.9936, 0.3347, 0.5985], ["Si", 0.1661, 0.6672, 0.5551], ["Si", 0.3325, 0.0007, 0.5556], ["Si", 0.1655, 0.1658, 0.556], ["Si", 0.3333, 0.5001, 0.5553], ["Si", 0.4999, 0.8336, 0.5556], ["Si", 0.4996, 0.3334, 0.5561], ["Si", 0.6659, 0.667, 0.556], ["Si", 0.8327, 0.9998, 0.5565], ["Si", 0.6665, 0.1671, 0.5561], ["Si", 0.8328, 0.5009, 0.5555], ["Si", 0.9986, 0.8332, 0.5556], ["Si", 0.9982, 0.3331, 0.5559], ["C", 0.1667, 0.5, 0.5416], ["C", 0.3333, 0.8333, 0.5416], ["C", 0.1667, 1.0, 0.5416], ["C", 0.3333, 0.3333, 0.5416], ["C", 0.5, 0.6667, 0.5416], ["C", 0.5, 0.1667, 0.5416], ["C", 0.6667, 0.5, 0.5416], ["C", 0.8333, 0.8333, 0.5416], ["C", 0.6667, 1.0, 0.5416], ["C", 0.8333, 0.3333, 0.5416], ["C", 0.0, 0.6667, 0.5416], ["C", 0.0, 0.1667, 0.5416], ["Si", 0.1667, 0.5, 0.4994], ["Si", 0.3333, 0.8333, 0.4994], ["Si", 0.1667, 1.0, 0.4994], ["Si", 0.3333, 0.3333, 0.4994], ["Si", 0.5, 0.6667, 0.4994], ["Si", 0.5, 0.1667, 0.4994], ["Si", 0.6667, 0.5, 0.4994], ["Si", 0.8333, 0.8333, 0.4994], ["Si", 0.6667, 1.0, 0.4994], ["Si", 0.8333, 0.3333, 0.4994], ["Si", 0.0, 0.6667, 0.4994], ["Si", 0.0, 0.1667, 0.4994], ["C", 0.1667, 0.6667, 0.4853], ["C", 0.3333, 0.0, 0.4853], ["C", 0.1667, 0.1667, 0.4853], ["C", 0.3333, 0.5, 0.4853], ["C", 0.5, 0.8333, 0.4853], ["C", 0.5, 0.3333, 0.4853], ["C", 0.6667, 0.6667, 0.4853], ["C", 0.8333, 0.0, 0.4853], ["C", 0.6667, 0.1667, 0.4853], ["C", 0.8333, 0.5, 0.4853], ["C", 0.0, 0.8333, 0.4853], ["C", 0.0, 0.3333, 0.4853], ["Si", 0.1667, 0.6667, 0.4431], ["Si", 0.3333, 0.0, 0.4431], ["Si", 0.1667, 0.1667, 0.4431], ["Si", 0.3333, 0.5, 0.4431], ["Si", 0.5, 0.8333, 0.4431], ["Si", 0.5, 0.3333, 0.4431], ["Si", 0.6667, 0.6667, 0.4431], ["Si", 0.8333, 0.0, 0.4431], ["Si", 0.6667, 0.1667, 0.4431], ["Si", 0.8333, 0.5, 0.4431], ["Si", 0.0, 0.8333, 0.4431], ["Si", 0.0, 0.3333, 0.4431], ["C", 1.0, 0.5, 0.4292], ["C", 0.1667, 0.8333, 0.4292], ["C", 0.0, 0.0, 0.4292], ["C", 0.1667, 0.3333, 0.4292], ["C", 0.3333, 0.6667, 0.4292], ["C", 0.3333, 0.1667, 0.4292], ["C", 0.5, 0.5, 0.4292], ["C", 0.6667, 0.8333, 0.4292], ["C", 0.5, 1.0, 0.4292], ["C", 0.6667, 0.3333, 0.4292], ["C", 0.8333, 0.6667, 0.4292], ["C", 0.8333, 0.1667, 0.4292], ["Si", 1.0, 0.5, 0.3869], ["Si", 0.1667, 0.8333, 0.3869], ["Si", 0.0, 0.0, 0.3869], ["Si", 0.1667, 0.3333, 0.3869], ["Si", 0.3333, 0.6667, 0.3869], ["Si", 0.3333, 0.1667, 0.3869], ["Si", 0.5, 0.5, 0.3869], ["Si", 0.6667, 0.8333, 0.3869], ["Si", 0.5, 1.0, 0.3869], ["Si", 0.6667, 0.3333, 0.3869], ["Si", 0.8333, 0.6667, 0.3869], ["Si", 0.8333, 0.1667, 0.3869], ["C", 0.1667, 0.6667, 0.3729], ["C", 0.3333, 0.0, 0.3729], ["C", 0.1667, 0.1667, 0.3729], ["C", 0.3333, 0.5, 0.3729], ["C", 0.5, 0.8333, 0.3729], ["C", 0.5, 0.3333, 0.3729], ["C", 0.6667, 0.6667, 0.3729], ["C", 0.8333, 0.0, 0.3729], ["C", 0.6667, 0.1667, 0.3729], ["C", 0.8333, 0.5, 0.3729], ["C", 0.0, 0.8333, 0.3729], ["C", 0.0, 0.3333, 0.3729], ["H", 0.1667, 0.6667, 0.349], ["H", 0.3333, 0.0, 0.349], ["H", 0.1667, 0.1667, 0.349], ["H", 0.3333, 0.5, 0.349], ["H", 0.5, 0.8333, 0.349], ["H", 0.5, 0.3333, 0.349], ["H", 0.6667, 0.6667, 0.349], ["H", 0.8333, 0.0, 0.349], ["H", 0.6667, 0.1667, 0.349], ["H", 0.8333, 0.5, 0.349], ["H", 0.0, 0.8333, 0.349], ["H", 0.0, 0.3333, 0.349], ["Si", 0.0035, 0.4974, 0.999], ["Si", 0.1651, 0.8345, 0.0003], ["Si", 0.0001, 0.0025, 0.0022], ["Si", 0.1693, 0.3388, 0.0027], ["Si", 0.3404, 0.6704, 0.9982], ["Si", 0.3311, 0.167, 0.0002], ["Si", 0.5017, 0.5026, 0.0015], ["Si", 0.6707, 0.8368, 0.9996], ["Si", 0.4997, 0.002, 0.9994], ["Si", 0.6693, 0.3373, 0.9987], ["Si", 0.8371, 0.6677, 0.0027], ["Si", 0.8373, 0.1689, 0.9988], ["C", 0.1698, 0.6689, 0.0122], ["C", 0.3318, 0.0011, 0.0139], ["C", 0.1686, 0.1695, 0.0149], ["C", 0.3365, 0.5043, 0.0146], ["C", 0.5033, 0.8369, 0.0134], ["C", 0.4995, 0.3325, 0.0133], ["C", 0.6693, 0.6689, 0.0147], ["C", 0.8342, 0.0027, 0.0143], ["C", 0.6691, 0.1694, 0.0122], ["C", 0.8367, 0.5, 0.0141], ["C", 0.0014, 0.8355, 0.0148], ["C", 0.0004, 0.3331, 0.015], ["Si", 0.1675, 0.6671, 0.0555], ["Si", 0.333, 0.0001, 0.0563], ["Si", 0.1673, 0.1672, 0.0569], ["Si", 0.334, 0.5013, 0.0566], ["Si", 0.5005, 0.834, 0.0558], ["Si", 0.4998, 0.3328, 0.0561], ["Si", 0.6669, 0.6672, 0.0566], ["Si", 0.833, 0.0007, 0.0564], ["Si", 0.6675, 0.1673, 0.0554], ["Si", 0.8339, 0.4993, 0.0562], ["Si", 0.0003, 0.8335, 0.057], ["Si", 0.9993, 0.333, 0.0566], ["C", 0.1667, 0.5, 0.0701], ["C", 0.3333, 0.8333, 0.0701], ["C", 0.1667, 1.0, 0.0701], ["C", 0.3333, 0.3333, 0.0701], ["C", 0.5, 0.6667, 0.0701], ["C", 0.5, 0.1667, 0.0701], ["C", 0.6667, 0.5, 0.0701], ["C", 0.8333, 0.8333, 0.0701], ["C", 0.6667, 1.0, 0.0701], ["C", 0.8333, 0.3333, 0.0701], ["C", 0.0, 0.6667, 0.0701], ["C", 0.0, 0.1667, 0.0701], ["Si", 0.1667, 0.5, 0.1124], ["Si", 0.3333, 0.8333, 0.1124], ["Si", 0.1667, 1.0, 0.1124], ["Si", 0.3333, 0.3333, 0.1124], ["Si", 0.5, 0.6667, 0.1124], ["Si", 0.5, 0.1667, 0.1124], ["Si", 0.6667, 0.5, 0.1124], ["Si", 0.8333, 0.8333, 0.1124], ["Si", 0.6667, 1.0, 0.1124], ["Si", 0.8333, 0.3333, 0.1124], ["Si", 0.0, 0.6667, 0.1124], ["Si", 0.0, 0.1667, 0.1124], ["C", 0.1667, 0.6667, 0.1265], ["C", 0.3333, 0.0, 0.1265], ["C", 0.1667, 0.1667, 0.1265], ["C", 0.3333, 0.5, 0.1265], ["C", 0.5, 0.8333, 0.1265], ["C", 0.5, 0.3333, 0.1265], ["C", 0.6667, 0.6667, 0.1265], ["C", 0.8333, 0.0, 0.1265], ["C", 0.6667, 0.1667, 0.1265], ["C", 0.8333, 0.5, 0.1265], ["C", 0.0, 0.8333, 0.1265], ["C", 0.0, 0.3333, 0.1265], ["Si", 0.1667, 0.6667, 0.1686], ["Si", 0.3333, 0.0, 0.1686], ["Si", 0.1667, 0.1667, 0.1686], ["Si", 0.3333, 0.5, 0.1686], ["Si", 0.5, 0.8333, 0.1686], ["Si", 0.5, 0.3333, 0.1686], ["Si", 0.6667, 0.6667, 0.1686], ["Si", 0.8333, 0.0, 0.1686], ["Si", 0.6667, 0.1667, 0.1686], ["Si", 0.8333, 0.5, 0.1686], ["Si", 0.0, 0.8333, 0.1686], ["Si", 0.0, 0.3333, 0.1686], ["C", 1.0, 0.5, 0.1826], ["C", 0.1667, 0.8333, 0.1826], ["C", 0.0, 0.0, 0.1826], ["C", 0.1667, 0.3333, 0.1826], ["C", 0.3333, 0.6667, 0.1826], ["C", 0.3333, 0.1667, 0.1826], ["C", 0.5, 0.5, 0.1826], ["C", 0.6667, 0.8333, 0.1826], ["C", 0.5, 1.0, 0.1826], ["C", 0.6667, 0.3333, 0.1826], ["C", 0.8333, 0.6667, 0.1826], ["C", 0.8333, 0.1667, 0.1826], ["Si", 1.0, 0.5, 0.2248], ["Si", 0.1667, 0.8333, 0.2248], ["Si", 0.0, 0.0, 0.2248], ["Si", 0.1667, 0.3333, 0.2248], ["Si", 0.3333, 0.6667, 0.2248], ["Si", 0.3333, 0.1667, 0.2248], ["Si", 0.5, 0.5, 0.2248], ["Si", 0.6667, 0.8333, 0.2248], ["Si", 0.5, 1.0, 0.2248], ["Si", 0.6667, 0.3333, 0.2248], ["Si", 0.8333, 0.6667, 0.2248], ["Si", 0.8333, 0.1667, 0.2248], ["C", 0.1667, 0.6667, 0.2389], ["C", 0.3333, 0.0, 0.2389], ["C", 0.1667, 0.1667, 0.2389], ["C", 0.3333, 0.5, 0.2389], ["C", 0.5, 0.8333, 0.2389], ["C", 0.5, 0.3333, 0.2389], ["C", 0.6667, 0.6667, 0.2389], ["C", 0.8333, 0.0, 0.2389], ["C", 0.6667, 0.1667, 0.2389], ["C", 0.8333, 0.5, 0.2389], ["C", 0.0, 0.8333, 0.2389], ["C", 0.0, 0.3333, 0.2389], ["H", 0.1667, 0.6667, 0.2628], ["H", 0.3333, 0.0, 0.2628], ["H", 0.1667, 0.1667, 0.2628], ["H", 0.3333, 0.5, 0.2628], ["H", 0.5, 0.8333, 0.2628], ["H", 0.5, 0.3333, 0.2628], ["H", 0.6667, 0.6667, 0.2628], ["H", 0.8333, 0.0, 0.2628], ["H", 0.6667, 0.1667, 0.2628], ["H", 0.8333, 0.5, 0.2628], ["H", 0.0, 0.8333, 0.2628], ["H", 0.0, 0.3333, 0.2628], ["O", 0.8201, 0.1525, 0.6504], ["Zr", 0.6321, 0.0925, 0.825], ["O", 0.7828, 0.2741, 0.8541], ["O", 0.6863, 0.4922, 0.6986], ["O", 0.7921, 0.8267, 0.8661], ["O", 0.0398, 0.1908, 0.9224], ["O", 0.8865, 0.3653, 0.6925], ["Al", 0.6488, 0.8845, 0.8681], ["O", 0.8426, 0.8039, 0.7047], ["Al", 0.5582, 0.3103, 0.7144], ["O", 0.8803, 0.5052, 0.7405], ["O", 0.8445, 0.6655, 0.9654], ["Al", 0.6774, 0.5171, 0.9485], ["O", 0.5943, 0.8005, 0.7078], ["O", 0.1672, 0.333, 0.9658], ["O", 0.4623, 0.927, 0.8017], ["O", 0.4995, 0.7105, 0.8529], ["Al", 0.3311, 0.9968, 0.9453], ["O", 0.5643, 0.3243, 0.7533], ["Al", 0.0496, 0.5834, 0.8915], ["Zr", 0.4291, 0.7206, 0.7952], ["O", 0.1758, 0.5732, 0.7088], ["O", 0.328, 0.1759, 0.6497], ["Al", 0.9892, 0.7826, 0.9397], ["O", 0.4564, 0.1518, 0.8209], ["Al", 0.3542, 0.89, 0.8785], ["Zr", 0.4967, 0.6553, 0.9309], ["O", 0.2608, 0.888, 0.8465], ["Zr", 0.825, 0.9914, 0.928], ["O", 0.2405, 0.6842, 0.882], ["O", 0.0306, 0.2722, 0.7987], ["Al", 0.8798, 0.6681, 0.7263], ["O", 0.3672, 0.2417, 0.7057], ["O", 0.3617, 0.667, 0.9625], ["O", 0.4174, 0.5414, 0.7014], ["O", 0.6164, 0.8398, 0.9085], ["O", 0.3575, 0.6787, 0.7556], ["O", 0.3149, 0.9655, 0.9087], ["O", 0.7866, 0.0669, 0.7059], ["O", 0.3032, 0.1483, 0.9613], ["Zr", 0.1889, 0.698, 0.674], ["Zr", 0.2826, 0.3495, 0.681], ["Al", 0.3854, 0.6803, 0.7181], ["O", 0.6704, 0.3622, 0.9627], ["O", 0.4816, 0.997, 0.6476], ["O", 0.9112, 0.8647, 0.9183], ["Zr", 0.1646, 0.0366, 0.7417], ["O", 0.739, 0.5459, 0.8679], ["Al", 0.9184, 0.2627, 0.8771], ["O", 0.9985, 0.5793, 0.8532], ["O", 0.855, 0.1727, 0.9618], ["O", 0.0879, 0.3341, 0.8588], ["O", 0.7669, 0.6251, 0.7603], ["O", 0.8246, 0.6729, 0.65], ["Al", 0.1191, 0.2424, 0.8294], ["Al", 0.159, 0.7032, 0.8345], ["O", 0.9918, 0.9778, 0.6504], ["O", 0.8114, 0.0821, 0.8897], ["Al", 0.9752, 0.7275, 0.7852], ["Al", 0.0708, 0.2375, 0.7606], ["O", 0.1475, 0.8373, 0.6476], ["Al", 0.9998, 0.8433, 0.6731], ["O", 0.5194, 0.5124, 0.9649], ["O", 0.9997, 0.5313, 0.6474], ["O", 0.3804, 0.829, 0.6976], ["O", 0.1454, 0.7877, 0.8009], ["O", 0.9652, 0.6691, 0.9094], ["O", 0.4772, 0.005, 0.9637], ["Al", 0.8757, 0.9197, 0.8327], ["O", 0.8645, 0.7845, 0.8065], ["Zr", 0.7823, 0.4533, 0.8377], ["O", 0.5357, 0.9731, 0.8651], ["Zr", 0.4183, 0.2869, 0.7945], ["O", 0.4903, 0.5016, 0.6493], ["O", 0.7373, 0.9764, 0.8301], ["O", 0.242, 0.2535, 0.7625], ["Zr", 0.6287, 0.6583, 0.6806], ["O", 0.0283, 0.8158, 0.7495], ["O", 0.0093, 0.011, 0.9656], ["Al", 0.9989, 0.4615, 0.7227], ["O", 0.2486, 0.6098, 0.822], ["O", 0.3124, 0.661, 0.6468], ["O", 0.7082, 0.8621, 0.7627], ["O", 0.751, 0.2606, 0.7933], ["O", 0.9824, 0.0566, 0.7452], ["Al", 0.9379, 0.3651, 0.7874], ["O", 0.1768, 0.9666, 0.6976], ["Al", 0.8062, 0.702, 0.8906], ["Zr", 0.3227, 0.5317, 0.8594], ["O", 0.9803, 0.4017, 0.9062], ["O", 0.6917, 0.3578, 0.6484], ["O", 0.5375, 0.6187, 0.7965], ["O", 0.0048, 0.3556, 0.7514], ["O", 0.3133, 0.3517, 0.8268], ["Al", 0.7345, 0.4418, 0.7707], ["O", 0.0908, 0.265, 0.7005], ["O", 0.5284, 0.1371, 0.6981], ["O", 0.2894, 0.0556, 0.7769], ["O", 0.1563, 0.8493, 0.9622], ["O", 0.0495, 0.0604, 0.8324], ["Al", 0.0085, 0.3337, 0.9417], ["O", 0.6639, 0.6067, 0.918], ["O", 0.9147, 0.5296, 0.7957], ["O", 0.9797, 0.6688, 0.6923], ["O", 0.6826, 0.8415, 0.9634], ["O", 0.6342, 0.43, 0.8053], ["O", 0.6436, 0.8255, 0.6507], ["Al", 0.794, 0.9283, 0.7285], ["Al", 0.1497, 0.1733, 0.9487], ["Al", 0.3135, 0.9649, 0.8087], ["O", 0.1634, 0.3404, 0.6462], ["Al", 0.3534, 0.0926, 0.6815], ["O", 0.0103, 0.4768, 0.9635], ["Zr", 0.5888, 0.9735, 0.6828], ["Al", 0.834, 0.4878, 0.6714], ["O", 0.3595, 0.5148, 0.9025], ["Al", 0.7085, 0.7228, 0.782], ["Al", 0.919, 0.2196, 0.6844]]}, "structure_after_r2scan": {"lattice_angstrom": [[9.228, 5.328, 0.0], [-9.228, 5.328, 0.0], [0.0, 0.0, 44.795]], "sites_fractional": [["Si", 0.9986, 0.5045, 0.6105], ["Si", 0.1595, 0.8312, 0.6098], ["Si", 0.9972, 0.9951, 0.6136], ["Si", 0.1581, 0.3295, 0.6122], ["Si", 0.3274, 0.667, 0.6118], ["Si", 0.3316, 0.1676, 0.6123], ["Si", 0.4964, 0.498, 0.6117], ["Si", 0.6619, 0.8321, 0.6125], ["Si", 0.4932, 0.0005, 0.6125], ["Si", 0.6716, 0.3371, 0.6129], ["Si", 0.828, 0.6658, 0.6105], ["Si", 0.8286, 0.1627, 0.613], ["C", 0.1652, 0.6681, 0.5963], ["C", 0.3287, 0.0, 0.598], ["C", 0.1632, 0.1648, 0.5988], ["C", 0.3283, 0.498, 0.5989], ["C", 0.4971, 0.8346, 0.5987], ["C", 0.5001, 0.333, 0.5986], ["C", 0.6613, 0.6659, 0.598], ["C", 0.8312, 0.9976, 0.5989], ["C", 0.6632, 0.1651, 0.5989], ["C", 0.8312, 0.502, 0.5967], ["C", 0.9945, 0.8315, 0.5968], ["C", 0.9942, 0.3319, 0.5984], ["Si", 0.1665, 0.6669, 0.555], ["Si", 0.3328, 0.0002, 0.5557], ["Si", 0.1658, 0.1659, 0.5562], ["Si", 0.3322, 0.4994, 0.5561], ["Si", 0.4998, 0.8339, 0.5561], ["Si", 0.5003, 0.3332, 0.5561], ["Si", 0.6657, 0.6666, 0.5556], ["Si", 0.8331, 0.9994, 0.5563], ["Si", 0.6661, 0.1663, 0.5563], ["Si", 0.8328, 0.5004, 0.5553], ["Si", 0.9988, 0.833, 0.5552], ["Si", 0.9987, 0.3326, 0.5559], ["C", 0.1667, 0.5, 0.5416], ["C", 0.3333, 0.8333, 0.5416], ["C", 0.1667, 1.0, 0.5416], ["C", 0.3333, 0.3333, 0.5416], ["C", 0.5, 0.6667, 0.5416], ["C", 0.5, 0.1667, 0.5416], ["C", 0.6667, 0.5, 0.5416], ["C", 0.8333, 0.8333, 0.5416], ["C", 0.6667, 1.0, 0.5416], ["C", 0.8333, 0.3333, 0.5416], ["C", 0.0, 0.6667, 0.5416], ["C", 0.0, 0.1667, 0.5416], ["Si", 0.1667, 0.5, 0.4994], ["Si", 0.3333, 0.8333, 0.4994], ["Si", 0.1667, 1.0, 0.4994], ["Si", 0.3333, 0.3333, 0.4994], ["Si", 0.5, 0.6667, 0.4994], ["Si", 0.5, 0.1667, 0.4994], ["Si", 0.6667, 0.5, 0.4994], ["Si", 0.8333, 0.8333, 0.4994], ["Si", 0.6667, 1.0, 0.4994], ["Si", 0.8333, 0.3333, 0.4994], ["Si", 0.0, 0.6667, 0.4994], ["Si", 0.0, 0.1667, 0.4994], ["C", 0.1667, 0.6667, 0.4853], ["C", 0.3333, 0.0, 0.4853], ["C", 0.1667, 0.1667, 0.4853], ["C", 0.3333, 0.5, 0.4853], ["C", 0.5, 0.8333, 0.4853], ["C", 0.5, 0.3333, 0.4853], ["C", 0.6667, 0.6667, 0.4853], ["C", 0.8333, 0.0, 0.4853], ["C", 0.6667, 0.1667, 0.4853], ["C", 0.8333, 0.5, 0.4853], ["C", 0.0, 0.8333, 0.4853], ["C", 0.0, 0.3333, 0.4853], ["Si", 0.1667, 0.6667, 0.4431], ["Si", 0.3333, 0.0, 0.4431], ["Si", 0.1667, 0.1667, 0.4431], ["Si", 0.3333, 0.5, 0.4431], ["Si", 0.5, 0.8333, 0.4431], ["Si", 0.5, 0.3333, 0.4431], ["Si", 0.6667, 0.6667, 0.4431], ["Si", 0.8333, 0.0, 0.4431], ["Si", 0.6667, 0.1667, 0.4431], ["Si", 0.8333, 0.5, 0.4431], ["Si", 0.0, 0.8333, 0.4431], ["Si", 0.0, 0.3333, 0.4431], ["C", 1.0, 0.5, 0.4292], ["C", 0.1667, 0.8333, 0.4292], ["C", 0.0, 0.0, 0.4292], ["C", 0.1667, 0.3333, 0.4292], ["C", 0.3333, 0.6667, 0.4292], ["C", 0.3333, 0.1667, 0.4292], ["C", 0.5, 0.5, 0.4292], ["C", 0.6667, 0.8333, 0.4292], ["C", 0.5, 1.0, 0.4292], ["C", 0.6667, 0.3333, 0.4292], ["C", 0.8333, 0.6667, 0.4292], ["C", 0.8333, 0.1667, 0.4292], ["Si", 1.0, 0.5, 0.3869], ["Si", 0.1667, 0.8333, 0.3869], ["Si", 0.0, 0.0, 0.3869], ["Si", 0.1667, 0.3333, 0.3869], ["Si", 0.3333, 0.6667, 0.3869], ["Si", 0.3333, 0.1667, 0.3869], ["Si", 0.5, 0.5, 0.3869], ["Si", 0.6667, 0.8333, 0.3869], ["Si", 0.5, 1.0, 0.3869], ["Si", 0.6667, 0.3333, 0.3869], ["Si", 0.8333, 0.6667, 0.3869], ["Si", 0.8333, 0.1667, 0.3869], ["C", 0.1667, 0.6667, 0.3729], ["C", 0.3333, 0.0, 0.3729], ["C", 0.1667, 0.1667, 0.3729], ["C", 0.3333, 0.5, 0.3729], ["C", 0.5, 0.8333, 0.3729], ["C", 0.5, 0.3333, 0.3729], ["C", 0.6667, 0.6667, 0.3729], ["C", 0.8333, 0.0, 0.3729], ["C", 0.6667, 0.1667, 0.3729], ["C", 0.8333, 0.5, 0.3729], ["C", 0.0, 0.8333, 0.3729], ["C", 0.0, 0.3333, 0.3729], ["H", 0.1667, 0.6667, 0.349], ["H", 0.3333, 0.0, 0.349], ["H", 0.1667, 0.1667, 0.349], ["H", 0.3333, 0.5, 0.349], ["H", 0.5, 0.8333, 0.349], ["H", 0.5, 0.3333, 0.349], ["H", 0.6667, 0.6667, 0.349], ["H", 0.8333, 0.0, 0.349], ["H", 0.6667, 0.1667, 0.349], ["H", 0.8333, 0.5, 0.349], ["H", 0.0, 0.8333, 0.349], ["H", 0.0, 0.3333, 0.349], ["Si", 0.0043, 0.4951, 0.9984], ["Si", 0.1674, 0.8332, 0.9999], ["Si", 0.0007, 0.0007, 0.0018], ["Si", 0.1706, 0.337, 0.0024], ["Si", 0.3421, 0.6684, 0.9974], ["Si", 0.333, 0.1648, 0.9999], ["Si", 0.5036, 0.5008, 0.0011], ["Si", 0.6719, 0.8348, 0.9991], ["Si", 0.5013, 0.0001, 0.9993], ["Si", 0.6702, 0.3345, 0.9987], ["Si", 0.8383, 0.6653, 0.0023], ["Si", 0.8385, 0.1669, 0.9984], ["C", 0.1709, 0.6671, 0.0116], ["C", 0.3333, 0.9995, 0.0137], ["C", 0.1699, 0.1677, 0.0145], ["C", 0.3379, 0.5024, 0.0143], ["C", 0.5043, 0.835, 0.0132], ["C", 0.5005, 0.3309, 0.0133], ["C", 0.6709, 0.6674, 0.0143], ["C", 0.8351, 0.0008, 0.0141], ["C", 0.6704, 0.1674, 0.0122], ["C", 0.8379, 0.4982, 0.014], ["C", 0.0028, 0.834, 0.0144], ["C", 0.0018, 0.3316, 0.0147], ["Si", 0.1677, 0.6667, 0.0552], ["Si", 0.3331, 0.9998, 0.0561], ["Si", 0.1675, 0.1669, 0.0566], ["Si", 0.3343, 0.501, 0.0563], ["Si", 0.5007, 0.8335, 0.0555], ["Si", 0.4996, 0.3323, 0.0559], ["Si", 0.6672, 0.667, 0.0564], ["Si", 0.833, 0.0003, 0.0561], ["Si", 0.6678, 0.1669, 0.0553], ["Si", 0.8342, 0.4989, 0.056], ["Si", 0.0004, 0.8332, 0.0566], ["Si", 0.9995, 0.3327, 0.0563], ["C", 0.1667, 0.5, 0.0701], ["C", 0.3333, 0.8333, 0.0701], ["C", 0.1667, 1.0, 0.0701], ["C", 0.3333, 0.3333, 0.0701], ["C", 0.5, 0.6667, 0.0701], ["C", 0.5, 0.1667, 0.0701], ["C", 0.6667, 0.5, 0.0701], ["C", 0.8333, 0.8333, 0.0701], ["C", 0.6667, 1.0, 0.0701], ["C", 0.8333, 0.3333, 0.0701], ["C", 0.0, 0.6667, 0.0701], ["C", 0.0, 0.1667, 0.0701], ["Si", 0.1667, 0.5, 0.1124], ["Si", 0.3333, 0.8333, 0.1124], ["Si", 0.1667, 1.0, 0.1124], ["Si", 0.3333, 0.3333, 0.1124], ["Si", 0.5, 0.6667, 0.1124], ["Si", 0.5, 0.1667, 0.1124], ["Si", 0.6667, 0.5, 0.1124], ["Si", 0.8333, 0.8333, 0.1124], ["Si", 0.6667, 1.0, 0.1124], ["Si", 0.8333, 0.3333, 0.1124], ["Si", 0.0, 0.6667, 0.1124], ["Si", 0.0, 0.1667, 0.1124], ["C", 0.1667, 0.6667, 0.1265], ["C", 0.3333, 0.0, 0.1265], ["C", 0.1667, 0.1667, 0.1265], ["C", 0.3333, 0.5, 0.1265], ["C", 0.5, 0.8333, 0.1265], ["C", 0.5, 0.3333, 0.1265], ["C", 0.6667, 0.6667, 0.1265], ["C", 0.8333, 0.0, 0.1265], ["C", 0.6667, 0.1667, 0.1265], ["C", 0.8333, 0.5, 0.1265], ["C", 0.0, 0.8333, 0.1265], ["C", 0.0, 0.3333, 0.1265], ["Si", 0.1667, 0.6667, 0.1686], ["Si", 0.3333, 0.0, 0.1686], ["Si", 0.1667, 0.1667, 0.1686], ["Si", 0.3333, 0.5, 0.1686], ["Si", 0.5, 0.8333, 0.1686], ["Si", 0.5, 0.3333, 0.1686], ["Si", 0.6667, 0.6667, 0.1686], ["Si", 0.8333, 0.0, 0.1686], ["Si", 0.6667, 0.1667, 0.1686], ["Si", 0.8333, 0.5, 0.1686], ["Si", 0.0, 0.8333, 0.1686], ["Si", 0.0, 0.3333, 0.1686], ["C", 1.0, 0.5, 0.1826], ["C", 0.1667, 0.8333, 0.1826], ["C", 0.0, 0.0, 0.1826], ["C", 0.1667, 0.3333, 0.1826], ["C", 0.3333, 0.6667, 0.1826], ["C", 0.3333, 0.1667, 0.1826], ["C", 0.5, 0.5, 0.1826], ["C", 0.6667, 0.8333, 0.1826], ["C", 0.5, 1.0, 0.1826], ["C", 0.6667, 0.3333, 0.1826], ["C", 0.8333, 0.6667, 0.1826], ["C", 0.8333, 0.1667, 0.1826], ["Si", 1.0, 0.5, 0.2248], ["Si", 0.1667, 0.8333, 0.2248], ["Si", 0.0, 0.0, 0.2248], ["Si", 0.1667, 0.3333, 0.2248], ["Si", 0.3333, 0.6667, 0.2248], ["Si", 0.3333, 0.1667, 0.2248], ["Si", 0.5, 0.5, 0.2248], ["Si", 0.6667, 0.8333, 0.2248], ["Si", 0.5, 1.0, 0.2248], ["Si", 0.6667, 0.3333, 0.2248], ["Si", 0.8333, 0.6667, 0.2248], ["Si", 0.8333, 0.1667, 0.2248], ["C", 0.1667, 0.6667, 0.2389], ["C", 0.3333, 0.0, 0.2389], ["C", 0.1667, 0.1667, 0.2389], ["C", 0.3333, 0.5, 0.2389], ["C", 0.5, 0.8333, 0.2389], ["C", 0.5, 0.3333, 0.2389], ["C", 0.6667, 0.6667, 0.2389], ["C", 0.8333, 0.0, 0.2389], ["C", 0.6667, 0.1667, 0.2389], ["C", 0.8333, 0.5, 0.2389], ["C", 0.0, 0.8333, 0.2389], ["C", 0.0, 0.3333, 0.2389], ["H", 0.1667, 0.6667, 0.2628], ["H", 0.3333, 0.0, 0.2628], ["H", 0.1667, 0.1667, 0.2628], ["H", 0.3333, 0.5, 0.2628], ["H", 0.5, 0.8333, 0.2628], ["H", 0.5, 0.3333, 0.2628], ["H", 0.6667, 0.6667, 0.2628], ["H", 0.8333, 0.0, 0.2628], ["H", 0.6667, 0.1667, 0.2628], ["H", 0.8333, 0.5, 0.2628], ["H", 0.0, 0.8333, 0.2628], ["H", 0.0, 0.3333, 0.2628], ["O", 0.8248, 0.1467, 0.6498], ["Zr", 0.6592, 0.0814, 0.8232], ["O", 0.814, 0.2644, 0.8518], ["O", 0.7222, 0.4916, 0.6992], ["O", 0.8073, 0.8084, 0.8649], ["O", 0.0461, 0.1865, 0.9217], ["O", 0.9268, 0.3582, 0.6906], ["Al", 0.666, 0.8688, 0.8664], ["O", 0.8687, 0.7966, 0.7025], ["Al", 0.5949, 0.3097, 0.7144], ["O", 0.9085, 0.4892, 0.7386], ["O", 0.8475, 0.6588, 0.965], ["Al", 0.6795, 0.5093, 0.9482], ["O", 0.6322, 0.8037, 0.7073], ["O", 0.1695, 0.3305, 0.9654], ["O", 0.4902, 0.9113, 0.8004], ["O", 0.516, 0.6926, 0.8508], ["Al", 0.3377, 0.9932, 0.9441], ["O", 0.5952, 0.3155, 0.7532], ["Al", 0.0718, 0.5813, 0.8918], ["Zr", 0.4537, 0.7033, 0.7966], ["O", 0.2064, 0.5897, 0.7091], ["O", 0.3398, 0.1752, 0.6494], ["Al", 0.9947, 0.7712, 0.9395], ["O", 0.4874, 0.137, 0.8196], ["Al", 0.3753, 0.8805, 0.8782], ["Zr", 0.5019, 0.6494, 0.9305], ["O", 0.2859, 0.8732, 0.845], ["Zr", 0.8332, 0.9828, 0.9278], ["O", 0.2632, 0.6796, 0.8843], ["O", 0.0633, 0.2532, 0.7963], ["Al", 0.9003, 0.6499, 0.7244], ["O", 0.4116, 0.2456, 0.7023], ["O", 0.3651, 0.6637, 0.9617], ["O", 0.4421, 0.5404, 0.7009], ["O", 0.629, 0.8281, 0.9071], ["O", 0.3923, 0.6708, 0.7561], ["O", 0.3354, 0.9624, 0.9076], ["O", 0.8373, 0.0644, 0.7018], ["O", 0.3064, 0.145, 0.9608], ["Zr", 0.2256, 0.7413, 0.6787], ["Zr", 0.3144, 0.3446, 0.68], ["Al", 0.4123, 0.6795, 0.7181], ["O", 0.6701, 0.3549, 0.9626], ["O", 0.4797, 0.0035, 0.6498], ["O", 0.9181, 0.8546, 0.9184], ["Zr", 0.2063, 0.0191, 0.7396], ["O", 0.7589, 0.529, 0.8686], ["Al", 0.9435, 0.2508, 0.8768], ["O", 0.0243, 0.5765, 0.8532], ["O", 0.8585, 0.1701, 0.9613], ["O", 0.1113, 0.3185, 0.8577], ["O", 0.8052, 0.6144, 0.7606], ["O", 0.8236, 0.6757, 0.648], ["Al", 0.1443, 0.2255, 0.8284], ["Al", 0.1808, 0.6901, 0.8327], ["O", 0.9966, 0.9739, 0.65], ["O", 0.828, 0.0682, 0.8882], ["Al", 0.0019, 0.7127, 0.783], ["Al", 0.1141, 0.2317, 0.7568], ["O", 0.1419, 0.8287, 0.6465], ["Al", 0.9845, 0.8158, 0.668], ["O", 0.5234, 0.5091, 0.9645], ["O", 0.0027, 0.5267, 0.6459], ["O", 0.4272, 0.8363, 0.6987], ["O", 0.1733, 0.7736, 0.7987], ["O", 0.9802, 0.6626, 0.9091], ["O", 0.4806, 0.0024, 0.9637], ["Al", 0.8989, 0.9038, 0.8322], ["O", 0.8963, 0.773, 0.8059], ["Zr", 0.8109, 0.4455, 0.8379], ["O", 0.5561, 0.9599, 0.8634], ["Zr", 0.4492, 0.2741, 0.7932], ["O", 0.4967, 0.4996, 0.6487], ["O", 0.7585, 0.9582, 0.8286], ["O", 0.2838, 0.2447, 0.7611], ["Zr", 0.648, 0.6602, 0.6797], ["O", 0.0601, 0.8029, 0.7469], ["O", 0.0108, 0.011, 0.9652], ["Al", 0.0348, 0.4526, 0.7214], ["O", 0.266, 0.5896, 0.8223], ["O", 0.3151, 0.6746, 0.6477], ["O", 0.7613, 0.8611, 0.7603], ["O", 0.7814, 0.2433, 0.79], ["O", 0.0307, 0.0503, 0.741], ["Al", 0.9707, 0.3481, 0.7863], ["O", 0.2535, 0.9574, 0.6977], ["Al", 0.8172, 0.6869, 0.8905], ["Zr", 0.3414, 0.5101, 0.8588], ["O", 0.9976, 0.3957, 0.905], ["O", 0.701, 0.3547, 0.6485], ["O", 0.5734, 0.6143, 0.7944], ["O", 0.0468, 0.3526, 0.7506], ["O", 0.3395, 0.3388, 0.8265], ["Al", 0.7688, 0.4251, 0.7706], ["O", 0.1336, 0.2701, 0.7025], ["O", 0.5835, 0.1481, 0.6976], ["O", 0.3235, 0.0432, 0.776], ["O", 0.1617, 0.8478, 0.9616], ["O", 0.0724, 0.0445, 0.8332], ["Al", 0.0132, 0.33, 0.9417], ["O", 0.6706, 0.5964, 0.9171], ["O", 0.9461, 0.5126, 0.795], ["O", 0.9989, 0.6655, 0.6901], ["O", 0.6844, 0.837, 0.9628], ["O", 0.6661, 0.4163, 0.805], ["O", 0.6517, 0.8242, 0.6501], ["Al", 0.8411, 0.9291, 0.7261], ["Al", 0.1544, 0.1713, 0.9487], ["Al", 0.3427, 0.9498, 0.8075], ["O", 0.1431, 0.3145, 0.649], ["Al", 0.4107, 0.0985, 0.6773], ["O", 0.0107, 0.4731, 0.9629], ["Zr", 0.6345, 0.9834, 0.6827], ["Al", 0.856, 0.4659, 0.6717], ["O", 0.3733, 0.5004, 0.9023], ["Al", 0.7447, 0.7176, 0.7803], ["Al", 0.9718, 0.2228, 0.6786]]}, "definitions": "The barrier for holes is the channel's valence edge less the insulator's, and that for electrons is the insulator's conduction edge less the channel's. By our own rule, the glass's valence edge passes over one filled level for every 20 anions, which in oxides usually puts it 0.2 to 0.7 eV under the highest, and with nitrogen can put it further. Its conduction edge passes over up to as many empty levels that are spread over fewer than ten atoms.", "run_times": ["r²SCAN and HSE06 on the channel's crystal (8 atoms): 8 s on 16 vCPUs (Intel Xeon).", "melt, quench and vibrations of the glass with PET-MAD, 6 runs (114 atoms): 2,028 to 2,134 s each on 4 vCPUs (AMD EPYC).", "r²SCAN relaxation of the glass in the DFT code, 6 runs (114 atoms): 77 to 222 s each on 16 vCPUs (AMD EPYC, Intel Xeon).", "levels of the glass in the DFT code, once with HSE06 and twice with dielectric-dependent PBE0, 6 runs (114 atoms): 200 to 488 s each on 16 vCPUs (AMD EPYC, Intel Xeon).", "melt and quench of the insulator on the channel with PET-MAD, 10 runs (286 atoms): 795 to 2,167 s each on 16 vCPUs (AMD EPYC, Intel Xeon).", "r²SCAN relaxation of the stack in the DFT code, 10 runs (382 atoms): 193 to 562 s each on 16 vCPUs (AMD EPYC, Intel Xeon)."]}